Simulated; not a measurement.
{"formula": "Na2TlPuF6", "space_group": "R3", "property": "effective masses", "method": {"name": "r²SCAN without spin–orbit coupling or phonons, as the bare bands' conductivity masses, averaged over each edge's carriers at 300 K", "program": "Our DFT code and BoltzTraP2 26.3.1"}, "notes": ["A carrier's mass is the harmonic mean over directions.", "The distance to the next band is the least at one k-point, among the states within 0.1 eV of the edge.", "The masses are averaged over magnetic domains.", "A density-of-states mass is that of one band with both spins which would hold as many carriers.", "The moments are held in their order, which a real crystal may have lost at 300 K. Another order, even of nearly the same energy, can halve or double a heavy mass.", "Values are capped at 50 mₑ. A heavier mass is only rough, and the interpolation's noise can make it far too light.", "In reality an actinide's 5f bands are much changed by spin–orbit coupling and by correlation, which are left out, so the figures for any edge that is made of them are only a rough guide.", "Coordinates of k are in the reciprocal axes of the conventional cell.", "The remaining notes are on the crystal's structure and ground state.", "A partly filled 5f shell has several states in r²SCAN, and a calculation can end in one that is up to 0.1 eV per atom above the lowest, with another gap and another ranking of the magnetic orders.", "r²SCAN puts the filled 5f levels of plutonium too high and the empty ones too low, so the real gap may be much wider than r²SCAN's, as it was by 1.5 to 2 eV in our tests of three dioxides.", "With spin–orbit coupling a gap in r²SCAN is usually too narrow, so it needn't be nearer the real one than the gap without.", "r²SCAN can choose the wrong magnetic order, or give one to a crystal that really has none."], "caution": "Some of these results are doubtful; see the notes after them.", "values": {"electron_mass_mₑ": "over 50", "electron_masses_by_direction_mₑ": {"in the ab plane": "over 50", "along c": "over 50"}, "electron_density_of_states_mass_mₑ": 23, "effective_density_of_conduction_states_at_300_K_per_cm3": 2.7e+21, "conduction_bottom_at": "zone-boundary point k = (0.5, 0, 0.5)", "distance_to_the_next_conduction_band_of_its_spin_eV": 0.07, "distance_to_the_conduction_bottom_of_the_other_spin_eV": 0.87, "hole_mass_mₑ": "over 50", "hole_masses_by_direction_mₑ": {"in the ab plane": "over 50", "along c": "over 50"}, "hole_density_of_states_mass_mₑ": 35, "effective_density_of_valence_states_at_300_K_per_cm3": 5.3e+21, "valence_top_at": "zone-boundary point k = (0, 0.5, 1)", "distance_to_the_next_valence_band_of_its_spin_eV": 0.14, "distance_to_the_valence_top_of_the_other_spin_eV": "over 3"}, "structure": {"cell": {"a": 6.075, "c": 15.504}, "sites": [["Na", "3a", 0, 0, 0], ["Na", "3a", 0, 0, 0.4893], ["Tl", "3a", 0, 0, 0.2261], ["Pu", "3a", 0, 0, 0.7034], ["F", "9b", 0.0159, 0.3222, 0.0889], ["F", "9b", 0.0336, 0.5835, 0.2655]], "relaxed_in": "r²SCAN", "starting_structure": "a calculated one from the Alexandria database"}, "ground_state": {"method": "r²SCAN", "program": "our DFT code", "energy_above_hull_meV_per_atom": 77, "magnetic_order": "ferromagnetic", "kind_of_order_is_decided_in_this_method": false}, "repeats": [{"of": "a calculation of effective masses", "report": ["Carrier masses, on the structure that our DFT code relaxed, by BoltzTraP2 on VASP's bands in r²SCAN without spin–orbit coupling, whose gap is 1.22 eV. They are averaged over the carriers in all of a band edge's valleys at 300 K, with one relaxation time, and over magnetic domains. Below, k is in the reciprocal axes of the conventional cell. The figures below are only a guide, and don't count as a repeat, whether they agree or not.", "Electrons, whose edge lies at the zone-boundary point k = (0.5, 0, 0.5): 140 mₑ in the ab plane and 120 along c, with a harmonic mean of 130. Their density-of-states mass, that of one band with both spins which would hold as many carriers as all their valleys do, is 19.4 mₑ. At the edge's own wavevector, the next band of its spin lies 0.12 eV higher. Among the states within 0.1 eV of the edge, that vertical distance falls to about 0.08 eV. The other spin's edge lies about 0.72 eV higher.", "Holes, whose edge lies at the zone-boundary point k = (0, 0.5, 1): 2800 mₑ in the ab plane and 3700 along c, with a harmonic mean of 3000. Their band comes within 0.02 eV of that edge at the zone-boundary point k = (0.5, 0, 0.5), where the gap counts as direct. Their density-of-states mass, that of one band with both spins which would hold as many carriers as all their valleys do, is 34.6 mₑ. At the edge's own wavevector, the next band of its spin lies 0.16 eV lower. Among the states within 0.1 eV of the edge, that vertical distance falls to about 0.15 eV. The other spin's edge lies about 3.30 eV lower.", "A mass over 50 mₑ is only rough, and the interpolation's noise can make it far too light.", "The interpolation failed this tool's checks on a uniform k-mesh of 343 points, so these masses are from one of 6,498, with any finer points near the band edges.", "Each run chooses its own uniform k-mesh, which here has 6,498 points, so part of any difference from another run may be the mesh's.", "In reality an actinide's 5f bands are much changed by spin–orbit coupling and by correlation, which are left out, so the figures for any edge that is made of them are only a rough guide.", "VASP's mean masses are over 50 mₑ for electrons and over 50 for holes. These masses aren't settled, since they fail this tool's usual checks: the electrons' and holes' interpolated slopes are too far from the calculated ones."], "run_times": {"this_calculation": ["BoltzTraP2, band interpolation and Boltzmann transport, 3 runs (10 atoms, 5 bands): from 4 s (172 irreducible k-points) to 22 s (1,276 irreducible k-points) on 4 vCPUs (AMD EPYC), summing to 36 s.", "BoltzTraP2, band interpolation and Boltzmann transport (10 atoms, 5 bands, 3,309 irreducible k-points): 88 s on 32 vCPUs (AMD EPYC)."]}}], "notes_on_the_results": {"notes": ["Electrons, whose edge lies at the zone-boundary point k = (0.5, 0, 0.5): 230 mₑ in the ab plane and 200 along c, with a harmonic mean of 220. Their density-of-states mass, that of one band with both spins which would hold as many carriers as all their valleys do, is 22.9 mₑ. At the edge's own wavevector, the next band of its spin lies 0.11 eV higher. Among the states within 0.1 eV of the edge, that vertical distance falls to about 0.07 eV. The other spin's edge lies about 0.87 eV higher.", "The valence band comes within 0.02 eV of its top at the zone-boundary point k = (0.5, 0, 0.5) too.", "Holes, whose edge lies at the zone-boundary point k = (0, 0.5, 1): 2900 mₑ in the ab plane and 4100 along c, with a harmonic mean of 3200. Their band comes within 0.02 eV of that edge at the zone-boundary point k = (0.5, 0, 0.5), where the gap counts as direct. Their density-of-states mass, that of one band with both spins which would hold as many carriers as all their valleys do, is 35.4 mₑ. At the edge's own wavevector, the next band of its spin lies 0.15 eV lower. Among the states within 0.1 eV of the edge, that vertical distance falls to about 0.14 eV. The other spin's edge lies about 3.10 eV lower.", "The gap of these bands, 1.24 eV, is well under HSE06's, 3.79, so their edges may be other states than the real ones, or have other shapes.", "The remaining notes are on the crystal's structure and ground state.", "The ground state's moments on plutonium are the spins alone, without the orbital moments that spin–orbit coupling brings. The real moments on plutonium, and their order, may be quite different, or they may vanish.", "The magnetic order is undecided, since the lowest states are too close to rank with confidence.", "A distortion to a lower symmetry strains the crystal by up to 0.8% and shifts atoms by up to 0.06 Å, which is averaged out in the structure that is given."], "on_the_method": {"known_error": "We have no test on magnets or on bands as narrow as its electrons' and holes', whose masses depend strongly on the functional, and whose real carriers often hop as small polarons."}}, "run_times": {"this_property": ["Our DFT code, r²SCAN single point with band energies, 4 runs (10 atoms, 6×6×6 k-mesh, spin-polarised): from 2.2 min (bands at 40 k-points) to 3.7 min (bands at 320 k-points) on 16 vCPUs (Intel Xeon), summing to 12 min.", "BoltzTraP2, band interpolation and Boltzmann transport (10 atoms, 5 bands, 172 irreducible k-points): 4 s on 4 vCPUs (AMD EPYC).", "Together these used 3.1 vCPU-hours."]}}